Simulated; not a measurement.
{"formula": "Ag2CuTeS4", "space_group": "I-4", "property": "plasma frequency and Fermi velocity", "method": {"name": "r²SCAN", "program": "The DFT code and BoltzTraP2 26.3.1", "known_error": "In our tests on 28 metals, its plasma frequencies missed the measured ones by 13% in the median and were mostly too high, most of all in the magnets Fe and FeSn, at 1.7 and 2.6 times the measured."}, "notes": ["BoltzTraP2 interpolated the bands from 168 irreducible k-points. The sums over the Fermi surface are at 300 K, without spin–orbit coupling. The plasma frequency is Drude's, unscreened. All electrons are taken to have one mean free path λ, which isn't calculated. Correlations that make electrons heavier are left out."], "values": {"plasma_frequency_eV": 1.71, "rms_fermi_velocity_1e5_m_per_s": 2.14, "resistivity_times_mean_free_path_1e-16_ohm_m2": 38.5, "lowest_plasma_frequency_eV": 1.36, "highest_plasma_frequency_eV": 1.86, "resistivity_times_mean_free_path_along_best_axis_1e-16_ohm_m2": 31.3, "resistivity_times_mean_free_path_along_worst_axis_1e-16_ohm_m2": 70.8}, "structure": {"cell": {"a": 5.773, "c": 11.007}, "sites": [["Ag", "2a", 0, 0, 0], ["Ag", "2c", 0, 0.5, 0.25], ["Cu", "2b", 0, 0, 0.5], ["Te", "2d", 0, 0.5, 0.75], ["S", "8g", 0.2297, 0.2329, 0.6146]], "relaxed_in": "r²SCAN", "starting_structure": "a calculated one from the Alexandria database"}, "ground_state": {"method": "r²SCAN", "program": "dft", "energy_above_hull_meV_per_atom": 113, "magnetic_order": "none"}, "notes_on_the_results": {"notes": ["The plasma frequency is 1.86 eV in the ab plane and 1.36 along c, with a root mean square of 1.71. On their own k-mesh, these sums have 0.56 states per eV and atom at the Fermi level.", "The resistivity times λ is 31.3 × 10⁻¹⁶ Ω m² in the ab plane and 70.8 along c, with a harmonic mean of 38.5."]}, "run_times": {"this_property": ["r²SCAN single point with band energies (8 atoms, 245 k-points, bands at 67 k-points): 31 s on 4 vCPUs (Intel Xeon).", "r²SCAN single point with band energies, 2 runs (8 atoms, 245 k-points): 12 s (bands at 168 k-points) and 22 s (bands at 320 k-points) on 16 vCPUs.", "BoltzTraP2, band interpolation and Boltzmann transport, 2 runs (8 atoms, 3 bands): 3 s (67 irreducible k-points) and 3 s (168 irreducible k-points) on 4 vCPUs (AMD EPYC).", "Together these used 12 vCPU-minutes."]}}